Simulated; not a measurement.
{"formula": "Ca2TeBr2", "space_group": "P-3m1", "property": "electric field gradients and quadrupole couplings", "method": {"name": "r²SCAN+rVV10", "program": "dft", "known_error": "In our tests on 74 crystals, 83 quadrupole couplings of various elements lay typically 10% from the measured ones, and within 25% four times in five, though small ones can be far off."}, "notes": ["The gradients are for atoms at rest. Vzz is the tensor's principal value of largest size. A coupling is the size of eQVzz/h, for the isotope's tabulated quadrupole moment Q (Stone, IAEA, INDC(NDS)-0833, 2021).", "Spin–orbit coupling is left out, which can move the gradients at and beside Te. In our tests it moved some heavy elements' by next to nothing, and Bi's in Bi₂Se₃ by over half.", "The remaining notes are on the crystal's structure and ground state.", "The gap in r²SCAN+rVV10 is typically 20 to 30% too narrow, by our tests.", "With spin–orbit coupling a gap in r²SCAN+rVV10 is usually too narrow, so it needn't be nearer the real one than the gap without."], "values": {"sites": {"Ca": {"Vzz_1e21_V_per_m2": 0.57, "asymmetry": 0.0, "isotope": "43Ca", "quadrupole_coupling_size_MHz": 0.558, "highest_NQR_line_MHz": 0.119}, "Te": {"Vzz_1e21_V_per_m2": 2.21, "asymmetry": 0.0}, "Br": {"Vzz_1e21_V_per_m2": -4.36, "asymmetry": 0.0, "Vzz_axis": "along c", "isotope": "79Br", "quadrupole_coupling_size_MHz": 32.5, "highest_NQR_line_MHz": 16.3}}}, "structure": {"cell": {"a": 4.376, "c": 9.704}, "sites": [["Ca", "2d", "1/3", "2/3", 0.1945], ["Te", "1a", 0, 0, 0], ["Br", "2d", "1/3", "2/3", 0.6552]], "relaxed_in": "r²SCAN+rVV10", "starting_structure": "a calculated one from the Alexandria database"}, "ground_state": {"method": "r²SCAN+rVV10", "program": "dft", "energy_above_hull_meV_per_atom": 11, "magnetic_order": "none"}, "notes_on_the_results": {"notes": ["By Löwdin's projections, Br's p orbital along the axis of Vzz holds 1.85 electrons, and the two across it 1.82 each on average. These counts move charge from anions to cations, so they compare only between sites with like neighbours, and to about 0.03 electron. In our tests an imbalance of under 0.2 electron followed the gradient poorly."]}, "run_times": {"this_property": ["r²SCAN+rVV10 single point with electric field gradients (5 atoms, 243 k-points): 8 s on 4 vCPUs (Intel Xeon).", "r²SCAN+rVV10 single point (5 atoms, 243 k-points): 12 s on 4 vCPUs (Intel Xeon).", "Together these used 80 vCPU-seconds."]}}